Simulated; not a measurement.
{"material": "PbSnO₃/BaSn₀.₅Ti₀.₅O₃ on PbSnO₃(001)", "family": "junctions of perovskite oxides", "design": {"substrate": "PbSnO3", "face": "001", "first": "PbSnO3", "second": "BaSn0.5Ti0.5O3"}, "junction": "PbSnO₃/BaSn₀.₅Ti₀.₅O₃ on PbSnO₃(001)", "structure": "perovskite", "substrate": "PbSnO₃", "face": "(001)", "method": {"program": "dft", "version": "0.2.0 for most permittivities and relaxations of superlattices", "settings": "PAW at 520 eV. Each layer is relaxed in r²SCAN as a strained bulk crystal. Its band edges are those of a dielectric-dependent hybrid, which is PBE0 with its share of exact exchange set once to the inverse of the layer's electronic permittivity in r²SCAN. r²SCAN adds the shifts from a finer k-mesh and from spin–orbit coupling. The potentials at the atoms of an r²SCAN superlattice line up the two layers, whose middles are held while the interfaces relax, and the barriers are the mean of its two interfaces'."}, "check_against_measurements": {"summary": "The barrier for holes was compared with five measured junctions (Schafranek et al., 2011; Treske et al., 2015; Baniecki et al., 2017; Kim et al., 2019; Hoffmann et al., 2026), which are too few for a verdict. Two of the five are photoemission values that their authors think 0.3 and 0.4 eV too small, and two more junctions were left out since laboratories disagree. Its mean error was 0.58 eV in a value, more than the measured values' mean size of 0.34 eV, and 0.43 eV in a change between two junctions, which beats predicting no change (0.73 eV) only through one of the five. Two barriers calculated as 1.1 eV were measured as 0.16 and 0.30 eV, and one calculated as −0.54 eV as 0.15 eV. HSE06, which hadn't been chosen beforehand, did better on the same five, with 0.37 eV in a value and 0.16 eV in a change. The barrier for electrons did worse than predicting no change, with a mean error of 1.2 eV on six junctions, whose values were derived from valence offsets and gaps, or from tunnelling fits that their authors call underestimates (Kim et al., 2017 and 2019; Cho et al., 2021). Alloys and the gaps are unchecked.", "properties": {"barrier for holes": {"bar": "missed, with too few cases, an error in a change of 0.43 eV, against a bar of 0.35 and 0.73 for predicting no change, and an error in a value of 0.58 eV, against a bar of 0.17", "least_change_taken_as_resolved": "0.75 eV"}}, "failed": {"barrier for electrons": "an error in a change of 0.83 eV, against a bar of 0.13 and 0.27 for predicting no change"}}, "warnings": "An alloy is one small ordered cell, the interfaces are undoped, and the atoms don't vibrate. Whether a layer could be grown, or would relax its strain, separate or take another structure, is untested. Each bulk layer keeps a centre of inversion, so a ferroelectric is calculated unpolarised. The superlattice's free planes can polarise. In five junctions with a titanate, barring their moves in the plane changed the r²SCAN line-up by up to 0.05 eV. Relaxed in the DFT code's r²SCAN, eleven alloys' lattice constants lay from 0.1% below to 0.8% above the interpolated ones, so an alloy's strains can be out by that much. Two B cations in equal amounts are in rock-salt order, whose gap may be far from a random alloy's. The layers share an AO plane at one interface and a BO₂ plane at the other, and the barriers are the mean of the two. Those planes leave no charge even where the cations' valences differ, so any electron gas is left out.", "definitions": "The barrier for electrons is the second layer's conduction edge less the first's, and that for holes is the first's valence edge less the second's. Of the four methods, the last is the result, and the only one that the check against measurements speaks of. The substrate only sets the lattice in the plane. Strain is positive under tension, against a lattice that in an alloy is interpolated linearly between calculated ones.", "barriers_from_the_first_layer_into_the_second_eV": {"r²SCAN": {"electrons": 0.749, "holes": 0.446}, "HSE06": {"electrons": 0.901, "holes": 0.67}, "dielectric-dependent hybrid": {"electrons": 0.982, "holes": 0.767}, "that hybrid with spin–orbit coupling": {"electrons": 1.014, "holes": 0.749}}, "calculated_alignment": "straddling (type I)", "layers": [{"material": "PbSnO₃", "is_an_ordered_model_of_an_alloy": false, "strains_along_the_cell_vectors_in_the_plane_percent": [0.0, 0.0], "principal_strains_in_the_plane_percent": [0.0, 0.0], "strain_along_the_growth_percent": -0.24, "mean_bonds_A": {"Sn–O": 2.066}, "mean_B_O_B_angles_degrees": {"in the plane": 160.4, "across the plane": 159.3}, "electronic_permittivity_r2scan": 5.58, "share_of_exact_exchange": 0.179, "orbitals_of_the_edges_r2scan": {"valence": {"O 2p": 0.794, "Pb 6s": 0.194, "Pb 6p": 0.005}, "conduction": {"O 2s": 0.125, "O 2p": 0.263, "Sn 5s": 0.56, "Pb 6s": 0.045, "Pb 6p": 0.006}}, "gap_eV": {"r²SCAN": 2.191, "HSE06": 2.878, "dielectric-dependent hybrid": 3.022, "that hybrid with spin–orbit coupling": 3.003}, "structure_before_relaxing_A": {"symbols": ["O", "O", "O", "O", "O", "O", "O", "O", "O", "O", "O", "O", "Sn", "Sn", "Sn", "Sn", "Pb", "Pb", "Pb", "Pb"], "cell": [[5.759, 0.0, 0.0], [0.0, 5.759, 0.0], [0.0, 0.0, 8.144]], "positions": [[1.295775, 1.583725, -0.203611], [4.175275, 1.295775, 0.203611], [1.583725, 4.463225, -0.203611], [4.463225, 4.175275, 0.203611], [0.287934, 0.0, 2.036], [2.591566, 2.8795, 2.036], [1.295775, 1.583725, 4.275611], [4.175275, 1.295775, 3.868389], [1.583725, 4.463225, 4.275611], [4.463225, 4.175275, 3.868389], [-0.287934, 0.0, 6.108], [3.167434, 2.8795, 6.108], [0.0, 0.0, 0.0], [2.8795, 2.8795, 0.0], [0.0, 0.0, 4.072], [2.8795, 2.8795, 4.072], [2.8795, 0.0, 2.036], [0.0, 2.8795, 2.036], [2.8795, 0.0, 6.108], [0.0, 2.8795, 6.108]]}, "structure_after_relaxing_A": {"symbols": ["O", "O", "O", "O", "O", "O", "O", "O", "O", "O", "O", "O", "Sn", "Sn", "Sn", "Sn", "Pb", "Pb", "Pb", "Pb"], "cell": [[5.759, 0.0, 0.0], [0.0, 5.759, 0.0], [0.0, 0.0, 8.124748]], "positions": [[1.300225, 1.57681, 7.831419], [4.179725, 1.30269, 0.293329], [1.579275, 4.45631, 7.831419], [4.458775, 4.18219, 0.293329], [0.369822, 0.029134, 2.031187], [2.509678, 2.908634, 2.031187], [1.300225, 1.57681, 4.355703], [4.179725, 1.30269, 3.769045], [1.579275, 4.45631, 4.355703], [4.458775, 4.18219, 3.769045], [5.389178, -0.029134, 6.093561], [3.249322, 2.850366, 6.093561], [0.0, -0.0, 0.0], [2.8795, 2.8795, 0.0], [0.0, -0.0, 4.062374], [2.8795, 2.8795, 4.062374], [2.92934, -0.06949, 2.031187], [-0.04984, 2.81001, 2.031187], [2.82966, 0.06949, 6.093561], [0.04984, 2.94899, 6.093561]]}}, {"material": "BaSn₀.₅Ti₀.₅O₃", "is_an_ordered_model_of_an_alloy": true, "strains_along_the_cell_vectors_in_the_plane_percent": [0.24, 0.24], "principal_strains_in_the_plane_percent": [0.24, 0.24], "strain_along_the_growth_percent": -0.19, "mean_bonds_A": {"Sn–O": 2.081, "Ti–O": 1.986}, "mean_B_O_B_angles_degrees": {"in the plane": 180.0, "across the plane": 180.0}, "electronic_permittivity_r2scan": 4.87, "share_of_exact_exchange": 0.205, "orbitals_of_the_edges_r2scan": {"valence": {"O 2p": 1.0}, "conduction": {"O 2p": 0.104, "Ti 3d": 0.85, "Ba 6s": 0.041}}, "gap_eV": {"r²SCAN": 3.387, "HSE06": 4.449, "dielectric-dependent hybrid": 4.77, "that hybrid with spin–orbit coupling": 4.765}, "structure_before_relaxing_A": {"symbols": ["O", "O", "O", "O", "O", "O", "O", "O", "O", "O", "O", "O", "Sn", "Ti", "Ti", "Sn", "Ba", "Ba", "Ba", "Ba"], "cell": [[5.759, 0.0, 0.0], [0.0, 5.759, 0.0], [0.0, 0.0, 8.113143]], "positions": [[1.295775, 1.583725, -0.20282], [4.175275, 1.295775, 0.20282], [1.583725, 4.463225, -0.20282], [4.463225, 4.175275, 0.20282], [0.287962, 0.0, 2.028286], [2.591538, 2.8795, 2.028286], [1.295775, 1.583725, 4.259392], [4.175275, 1.295775, 3.853752], [1.583725, 4.463225, 4.259392], [4.463225, 4.175275, 3.853752], [-0.287962, 0.0, 6.084857], [3.167462, 2.8795, 6.084857], [0.0, 0.0, 0.0], [2.8795, 2.8795, 0.0], [0.0, 0.0, 4.056572], [2.8795, 2.8795, 4.056572], [2.8795, 0.0, 2.028286], [0.0, 2.8795, 2.028286], [2.8795, 0.0, 6.084857], [0.0, 2.8795, 6.084857]]}, "structure_after_relaxing_A": {"symbols": ["O", "O", "O", "O", "O", "O", "O", "O", "O", "O", "O", "O", "Sn", "Ti", "Ti", "Sn", "Ba", "Ba", "Ba", "Ba"], "cell": [[5.759, 0.0, 0.0], [0.0, 5.759, 0.0], [3.6e-05, 0.0, 8.109394]], "positions": [[1.473282, 1.473274, 8.109406], [4.285727, 1.473249, -5e-06], [1.473308, 4.285751, 8.1094], [4.285753, 4.285726, -1.1e-05], [3e-06, 1.2e-05, 2.075418], [2.879515, 2.879512, 1.97928], [1.406245, 1.406251, 4.054692], [4.352765, 1.406226, 4.054708], [1.406271, 4.352774, 4.054686], [4.35279, 4.352749, 4.054703], [5.759033, -1.2e-05, 6.033977], [2.879521, 2.879488, 6.130115], [0.0, 0.0, 0.0], [2.8795, 2.8795, 0.0], [1.8e-05, -0.0, 4.054697], [2.879518, 2.8795, 4.054697], [2.879519, -1.7e-05, 2.027343], [-1e-06, 2.879483, 2.027354], [2.879517, 1.7e-05, 6.082051], [3.7e-05, 2.879517, 6.08204]]}}], "superlattice": {"thicknesses_A": {"BaSn₀.₅Ti₀.₅O₃": 22.3, "PbSnO₃": 26.4}, "atoms_held": [1, 3, 6, 8, 11, 14, 17, 20, 23, 26, 29, 31, 34, 36, 39, 42, 45, 48, 51, 53, 56, 59, 63, 66, 70, 73, 76, 79, 82, 85, 89, 92, 95, 98, 102, 105, 108, 111, 115, 118], "structure_before_relaxing_A": {"symbols": ["O", "O", "O", "O", "O", "O", "O", "O", "O", "O", "O", "O", "O", "O", "O", "O", "O", "O", "O", "O", "O", "O", "O", "O", "O", "O", "O", "O", "O", "O", "O", "O", "O", "Sn", "Sn", "Sn", "Ti", "Ti", "Ti", "Ti", "Ti", "Sn", "Sn", "Sn", "Ba", "Ba", "Ba", "Ba", "Ba", "Ba", "Ba", "Ba", "Ba", "Ba", "Ba", "O", "O", "O", "O", "O", "O", "O", "O", "O", "O", "O", "O", "O", "O", "O", "O", "O", "O", "O", "O", "O", "O", "O", "O", "O", "O", "O", "O", "O", "O", "O", "O", "O", "O", "O", "O", "O", "O", "O", "Sn", "Sn", "Sn", "Sn", "Sn", "Sn", "Sn", "Sn", "Sn", "Sn", "Sn", "Sn", "Sn", "Pb", "Pb", "Pb", "Pb", "Pb", "Pb", "Pb", "Pb", "Pb", "Pb", "Pb", "Pb", "Pb"], "cell": [[5.759, 0.0, 0.0], [0.0, 5.759, 0.0], [9.9e-05, 0.0, 48.706264]], "positions": [[1.473246, 1.473274, 1.2e-05], [1.473282, 1.473274, 8.109406], [1.473318, 1.473274, 16.2188], [4.285763, 1.473249, 8.109389], [4.285799, 1.473249, 16.218783], [1.473272, 4.285751, 6e-06], [1.473308, 4.285751, 8.1094], [1.473344, 4.285751, 16.218794], [4.285789, 4.285726, 8.109383], [4.285825, 4.285726, 16.218777], [5.759003, 1.2e-05, 2.075418], [3.9e-05, 1.2e-05, 10.184812], [7.5e-05, 1.2e-05, 18.294206], [2.879515, 2.879512, 1.97928], [2.879551, 2.879512, 10.088674], [2.879587, 2.879512, 18.198068], [1.406245, 1.406251, 4.054692], [1.406281, 1.406251, 12.164086], [1.406317, 1.406251, 20.27348], [4.352765, 1.406226, 4.054708], [4.352801, 1.406226, 12.164102], [4.352837, 1.406226, 20.273496], [1.406271, 4.352774, 4.054686], [1.406307, 4.352774, 12.16408], [1.406343, 4.352774, 20.273474], [4.35279, 4.352749, 4.054703], [4.352826, 4.352749, 12.164097], [4.352862, 4.352749, 20.273491], [3.3e-05, 5.758988, 6.033977], [6.9e-05, 5.758988, 14.143371], [2.879521, 2.879488, 6.130115], [2.879557, 2.879488, 14.239509], [2.879593, 2.879488, 22.348903], [0.0, 0.0, -0.0], [3.6e-05, 0.0, 8.109394], [7.2e-05, 0.0, 16.218788], [2.879536, 2.8795, 8.109394], [2.879572, 2.8795, 16.218788], [1.8e-05, 0.0, 4.054697], [5.4e-05, 0.0, 12.164091], [9e-05, 0.0, 20.273485], [2.879518, 2.8795, 4.054697], [2.879554, 2.8795, 12.164091], [2.87959, 2.8795, 20.273485], [2.879519, 5.758983, 2.027343], [2.879555, 5.758983, 10.136737], [2.879591, 5.758983, 18.246131], [5.758999, 2.879483, 2.027354], [3.5e-05, 2.879483, 10.136748], [7.1e-05, 2.879483, 18.246142], [2.879517, 1.7e-05, 6.082051], [2.879553, 1.7e-05, 14.191445], [3.7e-05, 2.879517, 6.08204], [7.3e-05, 2.879517, 14.191434], [0.000109, 2.879517, 22.300828], [1.300324, 1.57681, 24.038692], [1.300324, 1.57681, 32.16344], [1.300324, 1.57681, 40.288188], [4.179824, 1.30269, 24.62535], [4.179824, 1.30269, 32.750097], [4.179824, 1.30269, 40.874846], [4.179725, 1.30269, 0.293329], [1.579374, 4.45631, 24.038692], [1.579374, 4.45631, 32.16344], [1.579374, 4.45631, 40.288188], [4.458874, 4.18219, 24.62535], [4.458874, 4.18219, 32.750097], [4.458874, 4.18219, 40.874846], [4.458775, 4.18219, 0.293329], [0.369921, 0.029134, 26.363207], [0.369921, 0.029134, 34.487956], [0.369921, 0.029134, 42.612703], [2.509777, 2.908634, 26.363207], [2.509777, 2.908634, 34.487956], [2.509777, 2.908634, 42.612703], [1.300324, 1.57681, 28.687723], [1.300324, 1.57681, 36.812471], [1.300324, 1.57681, 44.93722], [4.179824, 1.30269, 28.101066], [4.179824, 1.30269, 36.225814], [4.179824, 1.30269, 44.350562], [1.579374, 4.45631, 28.687723], [1.579374, 4.45631, 36.812471], [1.579374, 4.45631, 44.93722], [4.458874, 4.18219, 28.101066], [4.458874, 4.18219, 36.225814], [4.458874, 4.18219, 44.350562], [5.389277, 5.729866, 22.300833], [5.389277, 5.729866, 30.425582], [5.389277, 5.729866, 38.55033], [5.389277, 5.729866, 46.675078], [3.249421, 2.850366, 30.425582], [3.249421, 2.850366, 38.55033], [3.249421, 2.850366, 46.675078], [9.9e-05, 0.0, 24.33202], [9.9e-05, 0.0, 32.456768], [9.9e-05, 0.0, 40.581516], [2.879599, 2.8795, 24.33202], [2.879599, 2.8795, 32.456768], [2.879599, 2.8795, 40.581516], [2.8795, 2.8795, -0.0], [9.9e-05, 0.0, 28.394394], [9.9e-05, 0.0, 36.519142], [9.9e-05, 0.0, 44.64389], [2.879599, 2.8795, 28.394394], [2.879599, 2.8795, 36.519142], [2.879599, 2.8795, 44.64389], [2.929439, 5.68951, 26.363207], [2.929439, 5.68951, 34.487956], [2.929439, 5.68951, 42.612703], [5.709259, 2.81001, 26.363207], [5.709259, 2.81001, 34.487956], [5.709259, 2.81001, 42.612703], [2.829759, 0.06949, 22.300833], [2.829759, 0.06949, 30.425582], [2.829759, 0.06949, 38.55033], [2.829759, 0.06949, 46.675078], [0.049939, 2.94899, 30.425582], [0.049939, 2.94899, 38.55033], [0.049939, 2.94899, 46.675078]]}, "structure_after_relaxing_A": {"symbols": ["O", "O", "O", "O", "O", "O", "O", "O", "O", "O", "O", "O", "O", "O", "O", "O", "O", "O", "O", "O", "O", "O", "O", "O", "O", "O", "O", "O", "O", "O", "O", "O", "O", "Sn", "Sn", "Sn", "Ti", "Ti", "Ti", "Ti", "Ti", "Sn", "Sn", "Sn", "Ba", "Ba", "Ba", "Ba", "Ba", "Ba", "Ba", "Ba", "Ba", "Ba", "Ba", "O", "O", "O", "O", "O", "O", "O", "O", "O", "O", "O", "O", "O", "O", "O", "O", "O", "O", "O", "O", "O", "O", "O", "O", "O", "O", "O", "O", "O", "O", "O", "O", "O", "O", "O", "O", "O", "O", "O", "Sn", "Sn", "Sn", "Sn", "Sn", "Sn", "Sn", "Sn", "Sn", "Sn", "Sn", "Sn", "Sn", "Pb", "Pb", "Pb", "Pb", "Pb", "Pb", "Pb", "Pb", "Pb", "Pb", "Pb", "Pb", "Pb"], "cell": [[5.759, 0.0, 0.0], [0.0, 5.759, 0.0], [9.9e-05, 0.0, 48.706264]], "positions": [[1.53353, 1.348973, -0.122953], [1.473282, 1.473274, 8.109406], [1.471833, 1.475056, 16.206848], [4.285763, 1.473249, 8.109389], [4.285124, 1.473366, 16.223248], [1.34718, 4.232394, -0.120836], [1.473308, 4.285751, 8.1094], [1.473349, 4.28638, 16.201816], [4.285789, 4.285726, 8.109383], [4.286404, 4.285208, 16.219113], [5.828363, 0.005697, 2.088368], [3.9e-05, 1.2e-05, 10.184812], [0.027841, -0.007825, 18.285166], [2.792348, 2.881588, 2.035097], [2.879551, 2.879512, 10.088674], [2.850874, 2.886616, 18.185036], [1.396035, 1.418272, 4.102359], [1.406281, 1.406251, 12.164086], [1.416058, 1.391466, 20.286785], [4.344497, 1.408149, 4.050464], [4.352801, 1.406226, 12.164102], [4.359512, 1.411253, 20.197014], [1.409869, 4.36726, 4.101105], [1.406307, 4.352774, 12.16408], [1.394955, 4.342783, 20.305896], [4.355061, 4.353039, 4.049642], [4.352826, 4.352749, 12.164097], [4.343731, 4.358347, 20.226402], [-0.014646, 5.762473, 6.043875], [6.9e-05, 5.758988, 14.143371], [2.888597, 2.882266, 6.144291], [2.879557, 2.879488, 14.239509], [2.993736, 2.715612, 22.28708], [-0.005662, 0.012602, -0.010218], [3.6e-05, 0.0, 8.109394], [-0.000243, 0.000497, 16.21387], [2.879536, 2.8795, 8.109394], [2.872726, 2.881751, 16.208422], [0.016247, 0.008154, 4.064005], [5.4e-05, 0.0, 12.164091], [-0.004363, 0.007745, 20.264043], [2.876131, 2.886676, 4.082671], [2.879554, 2.8795, 12.164091], [2.883681, 2.893623, 20.246806], [2.886028, 5.774078, 2.063049], [2.879555, 5.758983, 10.136737], [2.878045, 5.761927, 18.24286], [5.751082, 2.896044, 2.063529], [3.5e-05, 2.879483, 10.136748], [-0.002709, 2.881424, 18.226196], [2.883682, 0.003558, 6.09341], [2.879553, 1.7e-05, 14.191445], [-0.00311, 2.883178, 6.093549], [7.3e-05, 2.879517, 14.191434], [0.021356, 2.905059, 22.24545], [1.272372, 1.597733, 24.264864], [1.300324, 1.57681, 32.16344], [1.295475, 1.578541, 40.297161], [4.126602, 1.223565, 24.441582], [4.179824, 1.30269, 32.750097], [4.170789, 1.290446, 40.856766], [4.405277, 1.526651, 0.096942], [1.647896, 4.501892, 24.099545], [1.579374, 4.45631, 32.16344], [1.585379, 4.458397, 40.298398], [4.520164, 4.110546, 24.46336], [4.458874, 4.18219, 32.750097], [4.469506, 4.169214, 40.856595], [4.236754, 4.405653, 0.103244], [0.310438, -0.177338, 26.362823], [0.369921, 0.029134, 34.487956], [0.352944, 0.031041, 42.59822], [2.589247, 3.03398, 26.372682], [2.509777, 2.908634, 34.487956], [2.527816, 2.912092, 42.596471], [1.263513, 1.615779, 28.600401], [1.300324, 1.57681, 36.812471], [1.213382, 1.652694, 44.850145], [4.133956, 1.256266, 28.125027], [4.179824, 1.30269, 36.225814], [4.089382, 1.19882, 44.433631], [1.615692, 4.491188, 28.665057], [1.579374, 4.45631, 36.812471], [1.67033, 4.533177, 44.847056], [4.519246, 4.123911, 28.187821], [4.458874, 4.18219, 36.225814], [4.549936, 4.079608, 44.426824], [5.595182, 5.782733, 22.240922], [5.398779, 5.725778, 30.428548], [5.389277, 5.729866, 38.55033], [5.468493, 5.665762, 46.647324], [3.243044, 2.837217, 30.431645], [3.249421, 2.850366, 38.55033], [3.174534, 2.812888, 46.641239], [0.022096, -0.005089, 24.314525], [9.9e-05, 0.0, 32.456768], [-0.009014, -0.004502, 40.570091], [2.872757, 2.868284, 24.340399], [2.879599, 2.8795, 32.456768], [2.889474, 2.874245, 40.56908], [2.885877, 2.890354, -0.030859], [-0.016958, 0.01351, 28.397766], [9.9e-05, 0.0, 36.519142], [0.019246, -0.006448, 44.625129], [2.896221, 2.873985, 28.405511], [2.879599, 2.8795, 36.519142], [2.862035, 2.870475, 44.620911], [2.836746, 5.646174, 26.314699], [2.929439, 5.68951, 34.487956], [2.893948, 5.66391, 42.60548], [5.758388, 2.941529, 26.370745], [5.709259, 2.81001, 34.487956], [5.744333, 2.788391, 42.603684], [2.963867, 0.12903, 22.237001], [2.837652, 0.073025, 30.422878], [2.829759, 0.06949, 38.55033], [2.930973, 0.091067, 46.6739], [0.037366, 2.975075, 30.412856], [0.049939, 2.94899, 38.55033], [-0.04974, 2.988811, 46.676562]]}}, "run_times": ["r²SCAN relaxation of a strained layer in the DFT code, 4 runs (20 atoms): 32 to 63 s each on 16 vCPUs (AMD EPYC).", "r²SCAN bands and permittivity of a strained layer in the DFT code, 2 runs (20 atoms): 112 to 135 s each on 16 vCPUs (AMD EPYC, Intel Xeon).", "r²SCAN, HSE06, dielectric-dependent hybrid and spin–orbit levels of a strained layer in the DFT code, 2 runs (20 atoms): 147 to 162 s each on 16 vCPUs (AMD EPYC, Intel Xeon).", "r²SCAN relaxation of the superlattice (120 atoms): 706 s on 16 vCPUs (Intel Xeon)."]}